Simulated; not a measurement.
{"formula": "Pd2Ge", "space_group": "P-62m", "property": "relaxed structure and ground state", "method": {"name": "PBE0", "program": "dft", "in_general": "The crystal is relaxed with density functional theory in a plane-wave PAW code, using PBE0, a hybrid functional with a quarter of exact exchange, with spin. DFT starts from a learned potential's guess (PET-MAD or PET-OMat) where that lies near the starting structure, and from the starting structure too where the guess goes far. A few collinear magnetic orders are tried wherever a moment survives, and the relaxation keeps the starting symmetry unless such an order lowers it. All this is at 0 K, for perfectly ordered crystals, without zero-point energy, spin–orbit coupling, a Hubbard U or long-range dispersion forces. Here r²SCAN relaxes each crystal first and searches its magnetic orders. PBE0 then relaxes it again on a coarser k-mesh, and its energy is corrected to the usual mesh by the change that r²SCAN shows between the two. In HSE06, where we tested it, that leaves an error of about 2 meV per atom in an insulator, and up to 20 in a metal. Where both functionals give a crystal no moments and a gap of over 0.15 eV, and r²SCAN shows that the coarser mesh displaces its structure, that is corrected in the same way."}, "notes": ["PBE0 began from r²SCAN's result, and ran on a coarser k-mesh. Its energy is corrected to the usual mesh by the change that r²SCAN shows between the two, which in a metal leaves it uncertain by 5 to 20 meV per atom."], "values": {"volume_Å3_per_atom": 14.91, "density_g_per_cm3": 10.6, "formation_energy_eV_per_atom": -0.711, "band_gap_eV": 0.0, "magnetic_order": "none"}, "structure": {"cell": {"a": 6.68, "c": 3.473}, "sites": [["Pd", "3f", 0.3907, 0, 0], ["Pd", "3g", 0.7297, 0, 0.5], ["Ge", "1a", 0, 0, 0], ["Ge", "2d", "1/3", "2/3", 0.5]], "relaxed_in": "PBE0", "starting_structure": "a calculated one from the Materials Project", "before_relaxation": {"space_group": "P-62m", "cell": {"a": 6.693, "c": 3.498}, "sites": [["Pd", "3f", 0.3936, 0, 0], ["Pd", "3g", 0.7334, 0, 0.5], ["Ge", "1a", 0, 0, 0], ["Ge", "2d", "1/3", "2/3", 0.5]]}}, "notes_on_the_results": {"notes": ["Relaxed Pd₂Ge: space group P-62m, 9 atoms in the primitive cell, 14.91 Å³ per atom, 10.60 g/cm³", "Neighbours: Pd1 has 5 Ge (1 at 2.61 and 4 at 2.70 Å) and 6 Pd (2 at 2.85 and 4 at 2.89 Å). Pd2 has 4 Ge (2 at 2.46 and 2 at 2.50 Å) and 6 Pd (2 at 2.85 and 4 at 2.89 Å). Ge1 has 9 Pd (6 at 2.50 and 3 at 2.61 Å) [tricapped trigonal prism]. Ge2 has 9 Pd (3 at 2.46 and 6 at 2.70 Å). The shortest Ge–Ge distance is 3.47 Å.", "Formation energy: −0.711 eV per atom, from fcc Pd (space group Fm-3m, ferromagnetic in the lowest state that our search found in PBE0, unlike the real metal) and Ge (space group Fd-3m).", "Magnetism: no moments. No lower state with moments came from a search in r²SCAN, or from a start with high spins in PBE0.", "r²SCAN had relaxed the crystal to 15.05 Å³ per atom.", "Band gap (PBE0): none, so it is a metal."]}, "run_times": {"this_calculation": ["r²SCAN single point, 7 runs (9 atoms): from 6 s (112 k-points) to 34 s (112 k-points, spin-polarised) on 4 vCPUs, summing to 2.3 min.", "r²SCAN relaxation (9 atoms, 396 k-points, 4 steps): 9 s on 16 vCPUs (Intel Xeon).", "r²SCAN relaxation (9 atoms, 896 k-points, 4 steps): 39 s on 4 vCPUs (Intel Xeon 6975P-C).", "PBE0 single point, 3 runs (9 atoms, 112 k-points): from 77 s to 3.5 min (spin-polarised) on 16 vCPUs (AMD EPYC), summing to 8.1 min.", "PBE0 relaxation (9 atoms, 112 k-points, 5 steps): 4.3 min on 16 vCPUs (Intel Xeon).", "Together these used 3.6 vCPU-hours."]}}